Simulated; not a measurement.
{"formula": "Mg8Ir2Pt", "space_group": "Immm", "property": "orbital make-up of the electronic states", "method": {"name": "r²SCAN, with Löwdin's projections of the states", "program": "our DFT code", "known_error": "In our tests on 61 crystals, our DFT code and VASP agreed within 0.05 eV on a centre and 1 point on a share nine times in ten, but another choice of orbitals often changes a share by 10 to 60% of itself, and typically moves a centre by 0.1 eV, or by 0.3 for an early metal's d and 0.7 for a metal's p."}, "notes": ["Our DFT code projects the states on free atoms' orbitals, made orthogonal by Löwdin's method, and our own script averages over energy, so counts and shares are approximate.", "A shell's centre is the mean energy of the middle 80% of its filled states, over all its element's atoms, and its marks are the means around their 10% and 90% points. Its count includes its share of the bonds, so a formally empty shell has one too.", "Energies are from the Fermi level, and states are counted down to −12 eV. A shell may have gaps between its marks, so its centre is a mean and needn't be a level. Weight in a distant band can pull a mark far out, and the centre too.", "Densities of states are of both spins, and are converged to about 5%, except beside narrow peaks and in dips. Those at the Fermi level are averaged over about 0.1 eV, so beside a steep edge they take in its tail.", "These states are calculated without spin–orbit coupling, which would split Ir 5d and Pt 5d."], "caution": "Some of these results are doubtful; see the notes after them.", "values": {"filled_shells": {"Ir 5d": {"electrons_per_atom": 8.8, "centre_eV": -2.27, "lower_mark_eV": -3.4, "upper_mark_eV": -1.3}, "Pt 5d": {"electrons_per_atom": 9.5, "centre_eV": -3.42, "lower_mark_eV": -4.2, "upper_mark_eV": -2.4}}, "states_at_the_fermi_level_per_eV_per_atom": 0.37, "mean_states_per_eV_per_atom_in_ranges_from_the_fermi_level": {"−1.5 to 0 eV": 0.34, "−0.3 to 0 eV": 0.33, "0 to 0.3 eV": 0.41, "0 to 1.5 eV": 0.35}, "shares_at_the_fermi_level_percent": {"Ir 5d": 22, "Pt 5d": 3, "the rest": 75}, "states_at_the_fermi_level_per_eV_per_atom_of_its_element": {"Ir 5d": 0.45, "Pt 5d": 0.13}}, "structure": {"cell": {"a": 4.455, "b": 6.612, "c": 13.135}, "sites": [["Mg", "4g", 0, 0.2902, 0], ["Mg", "4i", 0, 0, 0.1634], ["Mg", "8l", 0, 0.2253, 0.3467], ["Ir", "4j", 0.5, 0, 0.3168], ["Pt", "2b", 0, 0.5, 0.5]], "relaxed_in": "r²SCAN", "starting_structure": "a calculated one from the Alexandria database"}, "ground_state": {"method": "r²SCAN", "program": "our DFT code", "energy_above_hull_meV_per_atom": 29, "magnetic_order": "none"}, "notes_on_the_results": {"notes": ["Within 1.5 eV of the Fermi level the density of states, per eV and atom and averaged over about 0.1 eV, is highest (0.58) at the lower end of that range. Within 1.5 eV of the Fermi level it is lowest (0.23) at −0.90 eV.", "The rest of the states lies in shells that aren't named, such as most elements' outer s, or in no orbital, as between the atoms. At the Fermi level it is so large that the named shells are a poor description. Most metals' empty p shells aren't projected on, so their neighbours' counts and shares take in part of that weight.", "The remaining notes are on the crystal's structure and ground state.", "The crystal's relaxation began in space group C2/m with 11 atoms in the primitive cell, and ended within 0.03 Å of the higher symmetry of space group Immm."]}, "run_times": {"this_property": ["Our DFT code, r²SCAN single point with density of states (11 atoms, 486 k-points, 2,816-point k-mesh for the density of states): 54 s on 16 vCPUs (AMD EPYC)."]}}